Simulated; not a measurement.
{"formula": "SnB4O7", "space_group": "Pmn2_1", "property": "phonon spectrum", "method": {"name": "harmonic phonons by finite displacements in r²SCAN", "program": "The DFT code for the forces and phonopy 4.13 for the interpolation, with our own scripts for the force constants and sums", "known_error": "In our tests of r²SCAN on insulators without moments, the highest optical frequency at Γ, without any longitudinal shift, was typically 1.3% from the measured one (91 crystals) and the entropy at 298 K 1.2% (62), with nine in ten within about 6 and 4%, but one soft polar mode was 30% too low."}, "notes": ["The force constants are from frozen waves at 8 distinct wavevectors, on a superlattice that is at least 8 Å across.", "The LO–TO splitting is from Born charges and ε∞ found by perturbation theory with r²SCAN.", "On a superlattice under 10 Å across the displacements may be off by 5% or more, since it has few of the long waves on which they rest.", "The sums over the modes are given whether or not the crystal survives to each temperature, and leave out anharmonicity and thermal expansion.", "An instability between the calculated wavevectors could be missed, as could a weak one to a uniform strain.", "The Debye temperature is that of a Debye spectrum with the same mean frequency, and can lie far from the usual one, which rests on the sound waves.", "The dispersion's lines are in the reciprocal axes of the conventional cell, and run from Γ up to the wave that doubles the primitive cell. A point with * is interpolated, which is least sure for the lowest branches, and can make a real mode imaginary. At ζ = 0 the longitudinal modes have their shift for that direction. On a superlattice under 10 Å across, a low mode with * can be off by half or more, as one was in our test of HfVGe.", "Wavevectors q are in the reciprocal axes of the conventional cell.", "The values leave out spin–orbit coupling.", "The remaining notes are on the crystal's structure and ground state.", "The measured crystal that matches it was made under high pressure, and may be only metastable at normal pressure.", "The gap in r²SCAN is typically 20 to 30% too narrow, by our tests."], "structure": {"cell": {"a": 10.872, "b": 4.451, "c": 4.237}, "sites": [["Sn", "2a", 0, 0.1705, 0], ["B", "4b", 0.1227, 0.6721, 0.445], ["B", "4b", 0.2489, 0.8238, 0.9143], ["O", "2a", 0, 0.768, 0.3361], ["O", "4b", 0.1382, 0.7273, 0.7744], ["O", "4b", 0.143, 0.3591, 0.3645], ["O", "4b", 0.2189, 0.8713, 0.2684]], "relaxed_in": "r²SCAN", "starting_structure": "a measured one from the Crystallography Open Database"}, "values": {"has_imaginary_modes": false, "highest_frequency_cm-1": 1335, "optical_frequencies_at_gamma_cm-1": [54, 72, 106, 135, 135, 136, 163, 180, 230, 246, 262, 273, 283, 299, 300, 327, 353, 403, 422, 427, 437, 482, 495, 495, 500, 523, 545, 558, 604, 608, 611, 614, 619, 625, 631, 653, 700, 708, 713, 720, 737, 774, 788, 789, 798, 801, 810, 865, 872, 874, 906, 934, 934, 946, 949, 982, 1004, 1007, 1021, 1021, 1026, 1079, 1085, 1101, 1102, 1138, 1156, 1191, 1335], "frequencies_at_zone_boundary_cm-1": {"q = (1/2, 0, 0)": [50, 50, 75, 75, 105, 105, 115, 115, 158, 158, 206, 206, 236, 236, 280, 280, 311, 311, 347, 347, 409, 409, 424, 424, 495, 495, 518, 518, 534, 534, 557, 557, 604, 604, 621, 621, 630, 630, 695, 695, 713, 713, 723, 723, 789, 789, 794, 794, 806, 806, 868, 868, 912, 912, 924, 924, 964, 964, 1012, 1012, 1022, 1022, 1024, 1024, 1083, 1083, 1102, 1102, 1147, 1147, 1332, 1332], "q = (1/2, 0, 1/2)": [61, 61, 98, 98, 127, 127, 189, 189, 232, 232, 236, 236, 263, 263, 285, 285, 306, 306, 397, 397, 413, 413, 435, 435, 470, 470, 498, 498, 525, 525, 539, 539, 605, 605, 613, 613, 651, 651, 670, 670, 694, 694, 700, 700, 741, 741, 751, 751, 803, 803, 827, 827, 908, 908, 956, 956, 977, 977, 1009, 1009, 1021, 1021, 1038, 1038, 1138, 1138, 1185, 1185, 1196, 1196, 1227, 1227], "q = (0, 0, 1/2)": [61, 61, 99, 99, 127, 127, 189, 189, 226, 226, 235, 235, 271, 271, 289, 289, 298, 298, 389, 389, 422, 422, 440, 440, 475, 475, 490, 490, 528, 528, 534, 534, 600, 600, 616, 616, 662, 662, 664, 664, 695, 695, 696, 696, 741, 741, 748, 748, 808, 808, 823, 823, 917, 917, 945, 945, 983, 983, 1014, 1014, 1014, 1014, 1040, 1040, 1136, 1136, 1186, 1186, 1196, 1196, 1227, 1227], "q = (0, 1/2, 0)": [79, 86, 93, 109, 109, 122, 182, 191, 208, 220, 231, 232, 246, 271, 303, 311, 346, 348, 379, 394, 398, 410, 421, 425, 440, 441, 457, 514, 530, 536, 557, 558, 593, 594, 611, 623, 644, 660, 664, 676, 697, 698, 715, 733, 735, 752, 780, 787, 792, 810, 856, 864, 883, 894, 924, 947, 961, 997, 1005, 1008, 1029, 1047, 1063, 1074, 1075, 1102, 1160, 1163, 1168, 1191, 1193, 1234], "q = (1/2, 1/2, 1/2)": [79, 79, 98, 98, 120, 120, 192, 192, 228, 228, 288, 288, 324, 324, 339, 339, 350, 350, 385, 385, 407, 407, 445, 445, 475, 475, 506, 506, 547, 547, 561, 561, 563, 563, 587, 587, 600, 600, 641, 641, 656, 656, 707, 707, 735, 735, 794, 794, 800, 800, 854, 854, 864, 864, 891, 891, 957, 957, 1027, 1027, 1079, 1079, 1098, 1098, 1138, 1138, 1148, 1148, 1207, 1207, 1221, 1221], "q = (0, 1/2, 1/2)": [80, 80, 97, 97, 119, 119, 189, 189, 229, 229, 296, 296, 321, 321, 321, 321, 371, 371, 379, 379, 415, 415, 444, 444, 469, 469, 506, 506, 538, 538, 563, 563, 575, 575, 575, 575, 614, 614, 623, 623, 673, 673, 697, 697, 744, 744, 780, 780, 815, 815, 850, 850, 862, 862, 890, 890, 957, 957, 1029, 1029, 1083, 1083, 1092, 1092, 1141, 1141, 1145, 1145, 1211, 1211, 1217, 1217], "q = (1/2, 1/2, 0)": [82, 82, 99, 99, 116, 116, 185, 185, 201, 201, 237, 237, 271, 271, 298, 298, 370, 370, 378, 378, 402, 402, 419, 419, 424, 424, 498, 498, 526, 526, 574, 574, 581, 581, 619, 619, 655, 655, 665, 665, 707, 707, 719, 719, 752, 752, 767, 767, 805, 805, 867, 867, 882, 882, 941, 941, 970, 970, 1008, 1008, 1043, 1043, 1068, 1068, 1084, 1084, 1162, 1162, 1178, 1178, 1218, 1218]}, "dispersion_cm-1": {"(ζ, 0, 0)": {"ζ = 0": [0, 0, 0, 54, 72, 106, 135, 135, 163, 180, 189, 230, 246, 262, 273, 283, 299, 299, 327, 353, 403, 422, 429, 437, 482, 495, 495, 500, 523, 545, 558, 605, 608, 611, 619, 622, 625, 631, 665, 700, 708, 713, 720, 737, 787, 789, 792, 798, 801, 809, 865, 872, 898, 912, 934, 934, 949, 977, 1004, 1007, 1021, 1021, 1026, 1033, 1079, 1085, 1102, 1102, 1138, 1156, 1328, 1335], "ζ = 1/4*": [37, 40, 53, 64, 76, 103, 129, 134, 155, 172, 191, 231, 239, 244, 276, 282, 303, 305, 338, 352, 404, 420, 423, 432, 494, 494, 499, 505, 532, 541, 552, 590, 604, 607, 615, 625, 627, 633, 679, 704, 705, 713, 720, 733, 788, 789, 793, 796, 803, 809, 865, 871, 902, 915, 924, 933, 954, 973, 1007, 1011, 1021, 1021, 1024, 1031, 1080, 1085, 1102, 1102, 1141, 1153, 1329, 1334], "ζ = 1/2": [50, 50, 75, 75, 105, 105, 115, 115, 158, 158, 206, 206, 236, 236, 280, 280, 311, 311, 347, 347, 409, 409, 424, 424, 495, 495, 518, 518, 534, 534, 557, 557, 604, 604, 621, 621, 630, 630, 695, 695, 713, 713, 723, 723, 789, 789, 794, 794, 806, 806, 868, 868, 912, 912, 924, 924, 964, 964, 1012, 1012, 1022, 1022, 1024, 1024, 1083, 1083, 1102, 1102, 1147, 1147, 1332, 1332]}, "(0, ζ, 0)": {"ζ = 0": [0, 0, 0, 54, 93, 135, 135, 136, 162, 163, 180, 230, 250, 262, 273, 283, 299, 301, 327, 353, 403, 422, 427, 437, 482, 495, 495, 502, 523, 549, 558, 605, 608, 614, 615, 619, 625, 631, 653, 700, 713, 720, 727, 737, 774, 788, 798, 800, 809, 845, 865, 874, 888, 906, 934, 946, 947, 978, 982, 1004, 1007, 1021, 1021, 1070, 1079, 1085, 1101, 1138, 1156, 1191, 1198, 1335], "ζ = 1/4*": [71, 78, 81, 90, 113, 122, 149, 157, 198, 217, 227, 233, 243, 261, 267, 278, 278, 331, 360, 393, 395, 415, 423, 447, 468, 469, 485, 494, 524, 540, 549, 574, 580, 595, 628, 629, 632, 656, 676, 681, 708, 726, 732, 743, 756, 770, 775, 788, 797, 807, 859, 860, 888, 893, 933, 947, 955, 986, 991, 1017, 1021, 1049, 1049, 1060, 1077, 1102, 1119, 1142, 1165, 1188, 1210, 1278], "ζ = 1/2": [79, 86, 93, 109, 109, 122, 182, 191, 208, 220, 231, 232, 246, 271, 303, 311, 346, 348, 379, 394, 398, 410, 421, 425, 440, 441, 457, 514, 530, 536, 557, 558, 593, 594, 611, 623, 644, 660, 664, 676, 697, 698, 715, 733, 735, 752, 780, 787, 792, 810, 856, 864, 883, 894, 924, 947, 961, 997, 1005, 1008, 1029, 1047, 1063, 1074, 1075, 1102, 1160, 1163, 1168, 1191, 1193, 1234]}, "(0, 0, ζ)": {"ζ = 0": [0, 0, 0, 63, 72, 106, 135, 136, 163, 178, 180, 232, 246, 262, 273, 283, 299, 300, 327, 355, 403, 422, 427, 437, 482, 495, 495, 500, 523, 545, 558, 605, 608, 611, 614, 619, 625, 641, 653, 700, 708, 713, 737, 774, 788, 789, 797, 798, 801, 852, 865, 872, 874, 906, 934, 934, 946, 949, 982, 1005, 1007, 1021, 1026, 1055, 1079, 1101, 1102, 1113, 1138, 1191, 1253, 1335], "ζ = 1/4*": [56, 62, 82, 102, 118, 120, 147, 153, 201, 222, 225, 233, 262, 263, 267, 275, 281, 333, 360, 364, 380, 416, 434, 436, 469, 475, 485, 499, 530, 551, 560, 573, 604, 610, 620, 622, 627, 648, 670, 693, 694, 696, 727, 742, 748, 749, 787, 790, 796, 821, 831, 839, 898, 919, 926, 948, 957, 990, 994, 1008, 1009, 1020, 1030, 1054, 1105, 1120, 1139, 1148, 1173, 1194, 1245, 1281], "ζ = 1/2": [61, 61, 99, 99, 127, 127, 189, 189, 226, 226, 235, 235, 271, 271, 289, 289, 298, 298, 389, 389, 422, 422, 440, 440, 475, 475, 490, 490, 528, 528, 534, 534, 600, 600, 616, 616, 662, 662, 664, 664, 695, 695, 696, 696, 741, 741, 748, 748, 808, 808, 823, 823, 917, 917, 945, 945, 983, 983, 1014, 1014, 1014, 1014, 1040, 1040, 1136, 1136, 1186, 1186, 1196, 1196, 1227, 1227]}}, "density_of_states": {"bin_width_cm-1": 100, "percent_of_modes": [5, 7, 9, 8, 9, 9, 10, 10, 8, 6, 8, 8, 3, 0]}, "mean_frequency_cm-1": 633, "mean_frequency_by_element_cm-1": {"Sn": 105, "B": 831, "O": 595}, "debye_temperature_of_the_mean_frequency_K": 1214, "widest_gap_cm-1": 0, "zero_point_energy_meV_per_atom": 117.6, "vibrational_free_energy_meV_per_atom": {"50 K": 118, "100 K": 117, "200 K": 112, "298 K": 104, "600 K": 51, "1000 K": -66}, "vibrational_entropy_J_per_K_mol_atoms": {"50 K": 0.7, "100 K": 2.3, "200 K": 6.4, "298 K": 10.7, "600 K": 22.4, "1000 K": 33.5}, "isochoric_heat_capacity_J_per_K_mol_atoms": {"50 K": 1.4, "100 K": 3.7, "200 K": 8.6, "298 K": 12.9, "600 K": 20.1, "1000 K": 22.9}, "isochoric_specific_heat_at_298_K_J_per_g_K": 0.566, "mean_on_site_force_constant_N_per_m": {"Sn": 111, "B": 492, "O": 409}, "rms_displacement_along_one_axis_at_298_K_Å": {"Sn": 0.088, "B": 0.059, "O": 0.064}, "rms_displacement_along_one_axis_at_0_K_Å": {"Sn": 0.039, "B": 0.049, "O": 0.049}, "rms_displacement_by_axis_at_298_K_Å": {"Sn": {"a": 0.078, "b": 0.103, "c": 0.08}, "B": {"a": 0.059, "b": 0.06, "c": 0.059}, "O": {"a": 0.062, "b": 0.066, "c": 0.063}}}, "ground_state": {"method": "r²SCAN", "program": "dft", "energy_above_hull_meV_per_atom": 0, "magnetic_order": "none"}, "notes_on_the_results": {"notes": ["The optical frequencies at Γ are without the shift of the longitudinal modes, which takes none above the highest.", "The zone's boundary is listed only where a wave doubles the cell. The softest mode there has 94% of its kinetic energy on Sn, and moves the atoms mostly along b. Sn moves furthest.", "The spectrum has no gap wider than 6 cm⁻¹."]}, "run_times": {"this_property": ["r²SCAN single point (24 atoms, 64 k-points): 17 s on 4 vCPUs (AMD EPYC).", "r²SCAN single point, 169 runs: from 7 s (24 atoms, 64 k-points) to 18 s (48 atoms, 32 k-points) on 16 vCPUs, summing to 35 min.", "r²SCAN DFPT permittivity and Born charges with their ground state (24 atoms, 60 k-points, further k-points of its own for the field's response): 15 s on 16 vCPUs (AMD EPYC).", "phonopy, phonon spectrum and thermal properties from given force constants (24 atoms): 5 s on 4 vCPUs (AMD EPYC).", "phonopy, phonon density of states from given force constants (24 atoms): 3 s on 4 vCPUs (AMD EPYC).", "phonopy, phonon dispersion from given force constants (24 atoms): 2 s on 4 vCPUs (AMD EPYC).", "Together these used 9.4 vCPU-hours."]}}